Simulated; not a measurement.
{"formula": "ZrTi4N", "space_group": "C2/c", "property": "surface energy and work function", "of": {"face": "(0 0 1)", "termination": "half a plane of Zr, with Ti at 0.48 Å beneath it as cut"}, "method": {"name": "r²SCAN on a slab", "program": "dft", "known_error": "In our r²SCAN tests, work functions were 0.2 eV too low on average and up to 0.7 (37 faces of 16 crystals), and five elements' mean surface energies within 21% of measurement; compounds' are untested."}, "notes": ["The surface stress is rough: in our test on one face of a metal, it went from 0.8 to 1.9 N/m with the mesh and the thickness.", "The cut leaves half of one plane on each side, and a face that ends in a whole plane can have very different values.", "The cut breaks 31.5 Ti–Ti (2.89 to 3.03 Å), 14.3 Zr–Ti (2.95 to 3.15 Å), 5.7 Ti–N (2.07 Å) and 2.9 Zr–Zr (3.04 Å) bonds per nm², for the two new faces together.", "The slab is bare and stoichiometric. A learned potential (PET-OMat) chose its cut and starting positions, from which r²SCAN relaxed it. A reconstruction may have been missed, and no other thickness was tried."], "structure": {"cell": {"a": 13.365, "b": 5.224, "c": 5.7, "beta": 105.36}, "sites": [["Zr", "4e", 0, 0.1026, 0.25], ["Ti", "8f", 0.1036, 0.4129, 0.9403], ["Ti", "8f", 0.2098, 0.0725, 0.6631], ["N", "4c", 0.25, 0.25, 0]], "relaxed_in": "r²SCAN", "starting_structure": "a calculated one from the Alexandria database", "slab": {"atoms": 48, "thickness_A": 11.0, "surface_cell": {"a": 5.22, "b": 13.36, "gamma": 90.0}}}, "values": {"surface_energy_J_per_m2": 2.35, "work_function_eV": 3.14, "tensile_surface_stress_averaged_over_directions_N_per_m": 1.6, "outer_atoms_move_out_from_slab_middle_A": {"Zr": -0.21}}, "ground_state": {"method": "r²SCAN", "program": "dft", "energy_above_hull_meV_per_atom": 54, "magnetic_order": "none"}, "notes_on_the_results": {"notes": ["Another cut of this face gives 2.36 J/m², as the mean of its two sides."]}, "run_times": {"this_property": ["The learned potential PET-OMat, first guess at the structure, which DFT may not use (12 atoms): 9 s on 4 vCPUs (AMD EPYC).", "The learned potential PET-OMat, screening and relaxations of candidate slabs, 3 runs (at most 112 atoms): from 66 s (1 face) to 5.8 min (16 faces) on 16 vCPUs (AMD EPYC), summing to 8.1 min.", "r²SCAN relaxation in a fixed cell (24 atoms, 49 k-points, cell with vacuum, 9 steps): 4.0 min on 4 vCPUs (Intel Xeon).", "r²SCAN relaxation in a fixed cell, 2 runs (48 atoms, cell with vacuum): 53 s (28 k-points, 7 steps) and 1.7 min (21 k-points, 8 steps) on 16 vCPUs (AMD EPYC).", "r²SCAN single point, 2 runs: 3 s (12 atoms, 1,210 k-points) and 4 s (24 atoms, 110 k-points, cell with vacuum) on one H100 GPU.", "r²SCAN single point, 2 runs (48 atoms, cell with vacuum): 4.7 min (55 k-points) and 5.4 min (60 k-points) on 4 vCPUs.", "r²SCAN single point, 2 runs (24 atoms, 660 k-points): 52 s to 2.0 min each on 16 vCPUs.", "r²SCAN relaxation in a fixed cell, 3 runs (cell with vacuum): from 76 s (24 atoms, 42 k-points, 6 steps) to 3.5 min (72 atoms, 21 k-points, 7 steps) on 16 vCPUs (AMD EPYC), summing to 7.3 min.", "r²SCAN single point, 6 runs: from 40 s (12 atoms, 1,078 k-points) to 2.2 min (72 atoms, 44 k-points, cell with vacuum) on 16 vCPUs (AMD EPYC), summing to 7.0 min.", "Together these used 8.4 vCPU-hours and 8 s of an H100.", "These runs were for 6 cuts of its faces together."]}}